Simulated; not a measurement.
{"formula": "ZrO", "space_group": "P-62m", "property": "barrier to an atom's migration", "of": {"atom": "O", "mechanism": "interstitial", "path": "the easiest"}, "method": {"name": "r²SCAN in a supercell, on paths from nudged elastic bands in the learned potential PET-OMat", "program": "The DFT code, with UPET 0.3.1 and ASE 3.30 for the paths"}, "notes": ["The barrier is the least energy, above the lowest form of one isolated interstitial, at which the hops that were found join into an endless path. The energy to make the interstitial, its binding to other defects, and zero-point motion are left out.", "The atoms may move in turn, so at the saddle the one that moves farthest needn't be in the bottleneck.", "Within one search, any second potential only recalculates the energies, with no atom moved, and its figures aren't given here.", "The search follows a limited number of forms and hops, and can miss a lower path.", "Fixed settings of the search for hops, unless a run says otherwise: BFGS relaxes the defect's forms to 0.015 eV/Å or for 150 steps, whichever comes first. A band starts with 5 to 9 images between its ends, and has springs of 1 eV/Å² and the improved tangent. FIRE moves it to 0.3 eV/Å or for 25 steps, and then, with its top image climbing and looser limits for the others, to 0.04 eV/Å or for 80 steps. A band that passes a resting place is split there. A top image that hasn't settled is then moved on its own, by BFGS. A hop is given up if its ends relax to other places, if over 0.12 eV/Å is left on its top image, or if an atom jumps over 2.2 Å between images. In a larger cell BFGS relaxes each form and saddle to 0.01 eV/Å or for 110 steps, with a saddle kept from moving along its band. Any band still running 120 minutes into the search is stopped, and so is any relaxation at 180 minutes.", "Fixed settings of DFT's correction of a hop: it takes up to 10 quasi-Newton steps, which start from the potential's force constants and move no atom over 0.2 Å. They end once the next is predicted to change the energy by under 0.02 eV, or 0.06 after the last that is allowed, and that change is added. A saddle whose first forces reach 0.15 eV/Å (rms) is also tested by a step off it, if any step is left."], "caution": "Some of these results are doubtful; see the notes after them.", "structure": {"cell": {"a": 5.283, "c": 3.195}, "sites": [["Zr", "1a", 0, 0, 0], ["Zr", "2d", "1/3", "2/3", 0.5], ["O", "3f", 0.4058, 0, 0]], "relaxed_in": "r²SCAN", "starting_structure": "a calculated one from the Materials Cloud three-dimensional crystals database, as copied in the data set Massive Atomic Diversity"}, "values": {"barrier_eV": 3.3, "path_crosses_the_crystal": "along c", "hops_calculated_in_DFT": [{"between": "two like interstitial sites", "atoms_move_by_Å": [2.46, 2.46], "saddle_above_the_lowest_form_eV": 3.3}, {"between": "two like interstitial sites", "atoms_move_by_Å": [2.45, 2.45], "saddle_above_the_lowest_form_eV": 3.38}, {"between": "two like interstitial sites", "atoms_move_by_Å": [2.46, 2.45], "saddle_above_the_lowest_form_eV": 3.4}, {"between": "two like interstitial sites", "atoms_move_by_Å": [2.46, 2.46], "saddle_above_the_lowest_form_eV": 3.43}], "neighbours_of_the_atom_that_moves_farthest": {"at_the_limiting_saddle": "4 Zr at 2.07 to 2.15 Å and 5 O at 2.45 to 2.58 Å", "nearest_other_atom_there": "O at 2.90 Å", "nearest_Zr_there_had_they_not_moved": "1.99 to 2.11 Å", "nearest_Zr_when_it_is_on_its_lattice_site": "5 at 2.14 to 2.26 Å"}, "by_the_learned_potential_alone": {"barrier_without_size_correction_eV": 2.33, "energies_along_the_limiting_hop_without_size_correction_eV": [0.0, 1.27, 2.32, 2.1, 1.42, 1.05, 1.44, 2.11, 2.33, 1.29, 0.03], "limiting_hop_bows_by_Å": 0.4}}, "ground_state": {"method": "r²SCAN", "program": "dft", "energy_above_hull_meV_per_atom": 0, "magnetic_order": "none"}, "notes_on_the_results": {"notes": ["The supercell has 54 atoms and repeats every 9.1 Å, with the crystal's lattice held. The interstitial is neutral, since the crystal comes out as a metal. If the real one has a gap, its interstitial may be charged, and have another barrier. PET-MAD was tried first, but didn't reach the saddle of a hop that might decide the barrier.", "The potential's own values and the hops' lengths come from structures that the learned potential PET-OMat relaxed and DFT didn't. The potential was trained on PBE.", "As the potential relaxes it in this supercell, without DFT, the interstitial is at (0.24, 0.24, 0.50), with 4 Zr at 2.09 to 2.13 Å and 6 O at 2.52 Å.", "The barrier isn't corrected for the strain between the defect and its periodic copies, which is often worth 0.1 eV. The potential's correction, from a cell of 324 atoms (15.8 Å), wasn't applied, since the potential is too far from r²SCAN here.", "In the potential, and before any correction for the cell's size, the limiting hop has a resting place on the way, 1.27 eV below the saddle.", "On the potential's interstitial and saddle, r²SCAN found forces of 0.24 eV/Å (rms). Relaxing them in r²SCAN moved atoms by up to 0.18 Å. That took 1 step for the interstitial and 2 steps for the saddle.", "Joining hops into one network in all three directions takes 3.40 eV, by a calculation that rests partly on structures which only the potential relaxed.", "The remaining notes are on the crystal's structure and ground state.", "The ground state's bands, in r²SCAN, touch or overlap only slightly, and that functional can close a real gap."]}, "run_times": {"this_property": ["The learned potential PET-MAD, relaxations and nudged elastic bands for an interstitial's hops (55 atoms, at least 18 paths, minima and saddles relaxed again with 325 atoms): 98 min on 16 vCPUs (AMD EPYC).", "The learned potential PET-OMat, relaxations and nudged elastic bands for an interstitial's hops (55 atoms, at least 19 paths, minima and saddles relaxed again with 325 atoms): 40 min on 16 vCPUs (AMD EPYC).", "The learned potential PET-OMat, finite-difference Hessian to precondition DFT's steps, 5 runs (55 atoms): 26 to 33 s each on 4 vCPUs (AMD EPYC), summing to 2.5 min.", "r²SCAN single point, 17 runs (55 atoms, 5×5×5 k-mesh): 53 s to 3.9 min each on 16 vCPUs, summing to 34 min.", "Together these used 46 vCPU-hours."]}}